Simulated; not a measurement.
{"title": "Infrared bands before and after a step. Next cycle's ligand exchange, on α-cristobalite SiO₂(101) with 4.9 single silanols per nm²: first LaCp₃ binds at O–H and loses Cp as CpH; then H₂O replaces the grafted group's Cp with OH, releasing CpH (twice); and in this step HfCl₄ binds at the grafted group's O–H and loses Cl as HCl", "sort": "next cycle's ligand exchange", "process": "Steps of this sort occur in a precursor's half-cycle of atomic layer deposition. These molecules and this surface are one of many combinations that were calculated for comparison, and need not be a working process.", "notation": "A star marks what is bound to the surface. The atoms before a grafted atom count the surface's hydrogens that its ligands have taken, and it may be bonded to more. Cp is cyclopentadienyl.", "surface": "α-cristobalite SiO₂(101) with 4.9 single silanols per nm², carrying the product of O–H* + LaCp₃ → O–La(C₅H₅)₂* + CpH, and then of O–La(C₅H₅)₂* + H₂O → O–La(C₅H₅)(OH)* + CpH, and then of O–La(C₅H₅)(OH)* + H₂O → O–La(OH)₂* + CpH. Its La atom is bonded to two O and two OH of the face's own", "molecules": ["LaCp₃, tris(cyclopentadienyl)lanthanum", "H₂O, water", "HfCl₄, hafnium tetrachloride", "HCl, hydrogen chloride"], "series": [{"series": "on α-cristobalite SiO₂(101) with 4.9 single silanols per nm²: first LaCp₃ binds at O–H and loses Cp as CpH; then H₂O replaces the grafted group's Cp with OH, releasing CpH (twice); and in this step MCl₄ binds at the grafted group's O–H and loses Cl as HCl", "what_changes": "the central atom M", "here": "Hf"}, {"series": "on α-cristobalite SiO₂(101) with 4.9 single silanols per nm²: first LaCp₃ binds at O–H and loses Cp as CpH; then H₂O replaces the grafted group's Cp with OH, releasing CpH (twice); and in this step HfL₄ binds at the grafted group's O–H and loses L as HL", "what_changes": "the ligand L", "here": "Cl"}, {"series": "on α-cristobalite SiO₂(101) with 4.9 single silanols per nm², at a grafted M–OH: HfCl₄ binds at O–H and loses Cl as HCl", "what_changes": "the hydroxide or amide that is grafted beneath", "here": "La(OH)₂"}], "method": {"structures": "The slab was cut from the bulk crystal, with two sheets of tetrahedra. Its lowest layers are held at the bulk's places, and their cut bonds are capped with H. Its top was annealed with the learned potential PET-MAD-S 1.6, and r²SCAN+rVV10 then chose among several forms. The cell has r²SCAN+rVV10's own lattice constants. A learned potential (or in a few steps a rule) proposed the step's product, and r²SCAN+rVV10 in our DFT code relaxed it and the surface before the step. Lower forms may exist. The periodic cell is 12.86 by 12.86 Å at 99°, with about 10 Å of vacuum along z. For this record each method relaxed all but the 40 held atoms again, in that same cell, by our quasi-Newton optimiser on VASP's forces, to 0.015 eV/Å unless a doubt says otherwise.", "dft": "Plane-wave PAW DFT in VASP 6.6.1, with a cutoff of 520 eV, the Γ point alone, Gaussian smearing of 0.01 eV, a dipole correction, and no spin unless a note says so. A value is r²SCAN+rVV10's unless it names another method.", "vibrations": "Each method's force constants are from central differences of its forces, at ±0.03 Å, or ±0.015 Å for an H on C, N, O, F or another H. Only the atoms whose positions are listed move: the added and the reacting groups, some other groups whose bond to H the step stretches, shortens or turns, and some of the atoms that hold them. The others are held in place, and atoms that a translation of the slab relates share their constants.", "bands": "A band gathers nearby modes with one assignment, and gives their summed intensity and their mean wavenumber, weighted by the intensities of r²SCAN+rVV10's modes. Another method's modes, and those with every moving H replaced by D, are matched by overlap, and left out where that is poor. Modes under 300 cm⁻¹ aren't given, nor the slab's own, nor most that are dark because like groups move out of phase. A band's coupling is the kinetic energy that the held neighbours would have as free masses, as a share of its own. It's stated from 4%, where the band is less sure, and the band is left out from 8%, or from 30% for a ligand's own motion. Some that are given still lie among the slab's own phonons, and would mix with them.", "assignments": "Our code makes the assignments, by each bond's share of the potential energy and the bends' kinetic energies. Shares are rough for bends, and for bonds in a ring or a bridge, so a name with a share under half is unsure too. “On” lists a group's bonded neighbours, and a dash says nothing of a bond's order. Symmetric and antisymmetric compare a bridge's bonds to like atoms, and otherwise the like bonds of the atom that is named first. A skeletal bend changes the directions of the named atom's bonds to heavy atoms. Its share is scaled down above 1100 cm⁻¹, where such motion is mostly recoil. A group is called hydrogen-bonded if its H points towards a C, N, O or F within 2.2 Å, and weakly so within 2.6 Å. Those limits are 2.3 and 2.9 Å for a heavier chalcogen or halogen, and 1.8 and 2.05 Å for a hydride. A force constant is the Cartesian one between the bond's two atoms, along the bond, and not a valence one.", "intensities": "An intensity is the usual double-harmonic one, per mole of cells, for only the named directions of the field. The normal one is from the slope of the whole cell's dipole, so it includes the slab's screening, and is that for a field in the vacuum. The in-plane one sums both directions, from PBEsol's Born charges by perturbation theory, with no dipole correction. These are rough on so few k-points, and what their sum misses zero by is taken off the slab's own heavy atoms. No in-plane one is given for a structure with spin, a gap under 0.5 eV or Born charges that failed our checks, where a band that looks weak may be strong for a field along the surface.", "anharmonicity": "“With anharmonicity” is an estimate for stretches of H, which takes each bond as a Morse oscillator whose exponent is from DFT's forces at ±0.06 Å, with one exponent for all of a carbon's H. It's rough for hydrogen-bonded groups."}, "known_errors": ["Against 27 measured bands of groups on oxides and nitrides, mostly as powders or films, r²SCAN+rVV10's wavenumbers (with anharmonicity for stretches of H, and otherwise harmonic) are a median 1.5% off, or 27 cm⁻¹, with 11 too high. 25 are within 6%, and the worst is 9% off. Of 24 differences of 20 cm⁻¹ or more between like bands, 19 have the right sign, and their median error is 60%. 2 more measured bands couldn't be matched with a calculated one. 1 hadn't finished, and couldn't turn the verdict. That missed our marks, which were a median of 2.5%, nine in ten within 6%, four signs in five, and differences to 50%.", "Intensities weren't checked on surfaces. In 21 measured bands of 8 small gases, r²SCAN+rVV10's are a median 18% off, and lie between 0.7 and 1.6 times the measured ones, which are themselves unsure by 10 to 20%.", "On 10 structures, letting one more shell of atoms move moved the bands above 1200 cm⁻¹ by a median of under 0.1% (at most 0.9%), and moved or split the lower ones by a median 0.7% (at most 7.4%). The former's intensities of over 10 km/mol changed by a median of under 1% (at most 87%).", "On 10 structures, a cutoff of 800 eV with finer grids (or on a metal a finer k-mesh and semicore shells) moved the bands above 1200 cm⁻¹ by a median 0.4% (at most 0.9%), and moved or split the lower ones by a median 0.2% (at most 2.1%). The former's intensities of over 10 km/mol changed by a median 3% (at most 25%).", "Wavenumbers are unscaled, and are for this one structure at rest, with its periodic images moving in phase. Overtones, Fermi resonances, line widths, temperature, other conformers and sites, and coupling to groups that are held are all left out."], "before_the_step": {"moving_atoms": "LaSi₈H₉O₁₁", "modes_given": "29 of 87", "strongest_left_out_for_their_coupling": ["torsion of OH on Si", "La–O stretch of O on La and Si", "bend of OH on La and Si", "symmetric La–O stretch of O on La and Si"], "agreement": "rev-vdW-DF2's wavenumbers lie a mean 2.5% below r²SCAN+rVV10's, and it agrees on the order of 36 of 36 pairs of bands 20 to 200 cm⁻¹ apart. PBEsol's wavenumbers lie a mean 1.0% below r²SCAN+rVV10's, and it agrees on the order of 34 of 34 pairs of bands 20 to 200 cm⁻¹ apart.", "positions_Å": "Si73 4.97 7.44 11.08; Si74 1.22 10.59 11.13; Si75 8.71 4.26 11.11; Si76 -2.49 13.75 11.15; O78 3.68 13.11 11.19; Si81 5.03 12.27 11.51; Si82 1.37 15.44 11.60; Si83 8.80 9.04 11.49; Si84 12.53 5.90 11.51; O97 5.14 8.14 12.55; O98 1.33 11.14 12.61; O99 8.96 4.90 12.59; O100 -2.27 14.28 12.68; H101 5.99 8.01 12.98; H102 8.64 5.79 12.75; H103 -2.25 15.23 12.85; O104 4.68 11.69 13.01; O105 1.35 14.72 13.00; O106 8.56 8.28 12.92; O107 12.29 5.17 12.95; H108 4.88 10.76 13.19; H109 9.05 8.62 13.68; H110 11.36 5.08 13.19; La111 2.19 12.82 13.90; O112 -0.40 12.55 14.20; H113 -0.38 11.84 13.54; H114 -0.94 13.25 13.80; O115 2.70 12.65 15.98; H116 2.75 12.61 16.93"}, "after_the_step": {"moving_atoms": "HfLaSi₉H₈O₁₁Cl₃", "modes_given": "29 of 99", "strongest_left_out_for_their_coupling": ["symmetric Si–O stretch of O on La and two Si", "skeletal bend at Si on four O", "La–O stretch of O on La and Si", "La–O stretch of O on Hf and La", "torsion of OH on La", "torsion of OH on Si"], "agreement": "rev-vdW-DF2's wavenumbers lie a mean 2.9% below r²SCAN+rVV10's, and it agrees on the order of 90 of 90 pairs of bands 20 to 200 cm⁻¹ apart.", "positions_Å": "Si54 4.59 0.43 10.02; Si73 4.97 7.44 11.09; Si74 3.32 -2.06 11.14; Si75 8.63 4.19 11.16; Si76 -0.38 1.12 11.09; O78 5.76 0.44 11.17; Si81 7.13 -0.39 11.49; Si82 3.37 2.73 11.56; Si83 8.82 9.18 11.56; Si84 12.53 5.93 11.51; O97 5.16 8.11 12.56; O98 3.59 -1.29 12.54; O99 8.65 4.49 12.81; O100 -0.18 1.77 12.56; H101 5.18 7.49 13.30; H102 9.52 4.70 13.18; H103 0.70 1.69 12.95; O104 6.85 -0.94 13.01; O105 3.28 1.96 12.94; O106 8.68 8.53 13.03; O107 12.12 5.21 12.91; H108 6.84 -1.89 13.17; H109 7.85 8.09 13.25; H110 12.51 4.35 13.11; La111 4.94 0.74 13.90; O112 4.25 -1.10 14.98; H113 3.65 -1.62 13.48; H114 4.19 -1.67 15.75; O115 6.74 2.16 13.33; Hf117 7.30 3.51 14.45; Cl118 5.82 2.57 16.17; Cl120 6.13 5.62 14.37; Cl121 9.38 3.10 15.48"}, "difference_spectrum": {"about": "r²SCAN+rVV10's harmonic spectrum of the moving groups alone, after the step less before, for a field along the normal, with Gaussian lines 20 cm⁻¹ wide at half height. These are its largest peaks above 1150 cm⁻¹ that come from the bands given, each as the km/mol of one line of the same height. A band that only shifts makes a loss beside a gain, though one of the two can be too low or too weak to be listed. Gases aren't included. Nor are any groups that were held, whose intensities can change by as much or more, as an adsorbate screens or turns them.", "peaks": [{"per_cm": 3867, "loss": 48, "mostly": "O–H stretch of OH on La"}, {"per_cm": 3837, "loss": 45, "mostly": "O–H stretch of OH on Si"}, {"per_cm": 3809, "gain": 14, "mostly": "O–H stretch of OH on Si"}, {"per_cm": 3780, "loss": 15, "mostly": "O–H stretch of weakly hydrogen-bonded OH on Si"}, {"per_cm": 3753, "loss": 19, "mostly": "O–H stretch of weakly hydrogen-bonded OH on Si"}, {"per_cm": 3727, "gain": 22, "mostly": "O–H stretch of weakly hydrogen-bonded OH on Si"}, {"per_cm": 3690, "gain": 96, "mostly": "O–H stretch of weakly hydrogen-bonded OH on Si"}, {"per_cm": 3646, "gain": 8.5, "mostly": "O–H stretch of OH on Hf and Si"}, {"per_cm": 3598, "loss": 62, "mostly": "symmetric O–H stretch of hydrogen-bonded OH₂ on La"}, {"per_cm": 3111, "gain": 440, "mostly": "O–H stretch of hydrogen-bonded OH on La and Si"}, {"per_cm": 1644, "loss": 36, "mostly": "scissor of OH₂ on La"}]}, "notes": ["PBEsol gives no values after the step. It relaxed to another structure than r²SCAN+rVV10's, in which O112–H113 formed, and O98–H113 parted."], "run_times": ["r²SCAN+rVV10 relaxation in VASP, after a rough warm-up in PBEsol, 2 runs (116 to 119 atoms): 1,319 to 1,514 s each on 32 vCPUs (Intel Xeon).", "r²SCAN+rVV10 force constants and dipole derivatives by finite differences in VASP, after a rough warm-up in PBEsol, 32 runs (116 to 119 atoms): 1,408 to 10,931 s each on 32 vCPUs (AMD EPYC, Intel Xeon).", "rev-vdW-DF2 relaxation in VASP, after a rough warm-up in PBEsol, 2 runs (116 to 119 atoms): 1,596 to 3,050 s each on 16 vCPUs (AMD EPYC, Intel Xeon).", "rev-vdW-DF2 force constants and dipole derivatives by finite differences in VASP, after a rough warm-up in PBEsol, 28 runs (116 to 119 atoms): 1,155 to 12,459 s each on 16 vCPUs (AMD EPYC, Intel Xeon).", "PBEsol relaxation in VASP, after a rough warm-up in PBEsol, 2 runs (116 to 119 atoms): 1,747 to 5,225 s each on 16 vCPUs (AMD EPYC).", "PBEsol force constants and dipole derivatives by finite differences in VASP, after a rough warm-up in PBEsol, 28 runs (116 to 119 atoms): 668 to 6,528 s each on 16 vCPUs (AMD EPYC, Intel Xeon).", "PBEsol Born charges by perturbation theory in VASP, after a rough warm-up in PBEsol, 2 runs (116 to 119 atoms): 7,171 to 11,430 s each on 16 vCPUs (AMD EPYC)."]}